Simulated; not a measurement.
{"formula": "La2AcGaN4", "space_group": "Cmcm", "property": "Bader charges", "method": {"name": "r²SCAN, with Bader's analysis of the density", "program": "our DFT code", "known_error": "In our tests on over 100 crystals, our DFT code's and VASP's mean charges of an element differed by 0.01 e in the median, and by about 0.3 e at most, in perchlorates, where our DFT code's match a calculation with all the electrons."}, "notes": ["Sites are numbered by element in the order of the structure's list, and are given only where an element's atoms differ by 0.05 e or more.", "A Bader charge is not an oxidation state: in a salt it's usually smaller, and in an alloy it also counts how the atoms share the space.", "Our own script averages the atoms' charges, and gives any maximum of the density on a bond between two like atoms of a non-metal or metalloid to those atoms.", "The values leave out spin–orbit coupling."], "structure": {"cell": {"a": 3.635, "b": 12.2, "c": 12.452}, "sites": [["La", "8f", 0, 0.369, 0.0455], ["Ga", "4c", 0, 0.8278, 0.25], ["Ac", "4c", 0, 0.1014, 0.25], ["N", "4a", 0, 0, 0], ["N", "4c", 0, 0.4269, 0.25], ["N", "8f", 0, 0.2702, 0.629]], "relaxed_in": "r²SCAN", "starting_structure": "a calculated one from the Alexandria database"}, "values": {"mean_charges_e": {"La": 1.84, "Ga": 1.31, "Ac": 2.02, "N": -1.76}, "charges_of_unlike_sites_e": {"N1": -1.79, "N2": -1.71, "N3": -1.77}, "mean_basin_volumes_Å3": {"La": 19.0, "Ga": 10.7, "Ac": 23.5, "N": 16.5}}, "ground_state": {"method": "r²SCAN", "program": "our DFT code", "energy_above_hull_meV_per_atom": 58, "magnetic_order": "none"}, "notes_on_the_results": {"notes": ["The remaining notes are on the crystal's structure and ground state.", "At its size, the gap in r²SCAN is typically 20 to 40% too narrow, by our tests, and can be under half the real one."]}, "run_times": {"this_property": ["Our DFT code, r²SCAN single point with Bader charges (16 atoms, 180 k-points): 46 s on 4 vCPUs (Intel Xeon)."]}}